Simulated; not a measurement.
{"formula": "Ag2HgGeTe4", "space_group": "I-4", "property": "Raman spectrum", "method": {"name": "harmonic modes at Γ, from force constants by displacements in r²SCAN+rVV10, and Born charges and Raman tensors by perturbation theory in r²SCAN, with Placzek's formula for a powder's areas at 532 nm and 300 K, off resonance", "program": "The DFT code, with our own scripts for the modes, their symmetries and their areas", "known_error": "In our tests on 40 insulators, half of 110 measured Raman lines were met within 1.4%, and nine in ten within 7%."}, "notes": ["Strongest means of largest area. Widths aren't calculated, and a narrow line may stand taller.", "Only a few kinds of bond are examined in naming a mode's motion, so it may also stretch others.", "Polar modes are given at their transverse frequencies, with only the Raman area that is scattered within about 15 cm⁻¹ of those. Their longitudinal and oblique waves scatter at other frequencies, and are left out of the lines, the total and the shares.", "Stability away from Γ wasn't calculated.", "The remaining notes are on the crystal's structure and ground state.", "r²SCAN+rVV10 puts Cu's and Ag's filled d levels too high, so such a compound's gap is typically 0.6 to 1.1 eV too narrow, and can close.", "With spin–orbit coupling a gap in r²SCAN+rVV10 is usually too narrow, so it needn't be nearer the real one than the gap without."], "caution": "Some of these results are doubtful; see the notes after them.", "structure": {"cell": {"a": 6.38, "c": 12.457}, "sites": [["Ag", "2a", 0, 0, 0], ["Ag", "2c", 0, 0.5, 0.25], ["Hg", "2b", 0, 0, 0.5], ["Ge", "2d", 0, 0.5, 0.75], ["Te", "8g", 0.2333, 0.2568, 0.8696]], "relaxed_in": "r²SCAN+rVV10", "starting_structure": "a calculated one, made by putting other elements into a structure from the Materials Project or the Crystallography Open Database and relaxing it with the learned potential PET-OMat"}, "values": {"lines_allowed_by_symmetry": 15, "strongest_line_cm-1": null, "strongest_line_percent_of_area": null, "strongest_line_efficiency_1e-9_per_cm_per_sr": null, "total_efficiency_1e-9_per_cm_per_sr": null, "lines": [{"frequency_cm-1": 15, "symmetry": "E", "area_percent_of_strongest": null, "kinetic_energy_and_motion": "Ag 40%, Te 36%, Hg 23%"}, {"frequency_cm-1": 30, "symmetry": "B", "area_percent_of_strongest": null, "kinetic_energy_and_motion": "Hg 46%, Ag 29%, Te 25%"}, {"frequency_cm-1": 45, "symmetry": "E", "area_percent_of_strongest": null, "kinetic_energy_and_motion": "Te 36%, Ag 26%, Hg 26%"}, {"frequency_cm-1": 56, "symmetry": "B", "area_percent_of_strongest": null, "kinetic_energy_and_motion": "Ag 57%, Te 31%"}, {"frequency_cm-1": 101, "symmetry": "E", "area_percent_of_strongest": null, "kinetic_energy_and_motion": "Ag 62%, Te 20%; stretches Ag–Te"}, {"frequency_cm-1": 106, "symmetry": "B", "area_percent_of_strongest": null, "kinetic_energy_and_motion": "Ag 41%, Te 28%, Hg 25%"}, {"frequency_cm-1": 122, "symmetry": "A", "area_percent_of_strongest": null, "kinetic_energy_and_motion": "Te 100%; stretches Ag–Te"}, {"frequency_cm-1": 123, "symmetry": "A", "area_percent_of_strongest": null, "kinetic_energy_and_motion": "Te 100%"}, {"frequency_cm-1": 127, "symmetry": "B", "area_percent_of_strongest": null, "kinetic_energy_and_motion": "Te 67%, Ag 30%; stretches Ag–Te"}, {"frequency_cm-1": 132, "symmetry": "E", "area_percent_of_strongest": null, "kinetic_energy_and_motion": "Te 70%, Hg 17%"}, {"frequency_cm-1": 138, "symmetry": "E", "area_percent_of_strongest": null, "kinetic_energy_and_motion": "Te 59%, Ag 39%; stretches Ag–Te"}, {"frequency_cm-1": 138, "symmetry": "A", "area_percent_of_strongest": null, "kinetic_energy_and_motion": "Te 100%"}, {"frequency_cm-1": 155, "symmetry": "B", "area_percent_of_strongest": null, "kinetic_energy_and_motion": "Te 72%, Ag 21%; stretches Ag–Te"}, {"frequency_cm-1": 211, "symmetry": "E", "area_percent_of_strongest": null, "kinetic_energy_and_motion": "Ge 72%, Te 28%; stretches Ge–Te"}, {"frequency_cm-1": 212, "symmetry": "B", "area_percent_of_strongest": null, "kinetic_energy_and_motion": "Ge 73%, Te 26%; stretches Ge–Te"}], "optical_modes_by_where_symmetry_allows_them": {"Raman": "3A", "Raman and infrared": "6B + 6E"}, "mean_electronic_permittivity": null}, "ground_state": {"method": "r²SCAN+rVV10", "program": "dft", "energy_above_hull_meV_per_atom": 7, "magnetic_order": "none"}, "notes_on_the_results": {"notes": ["In r²SCAN+rVV10 the crystal has almost no gap, so any laser would be in resonance.", "In r²SCAN+rVV10 the least direct gap is only 0.10 eV, under our limit of 0.3 eV, below which the response to a field may not be converged.", "In r²SCAN+rVV10 the least direct gap is only 0.10 eV, under our limit of 0.7 eV, below which a response of third order depends strongly on the gap, and may not be converged. So the lines' areas, the permittivity and any longitudinal frequency are unsettled, and nothing that rests on them counts as a value.", "Its lines under 50 cm⁻¹ aren't counted among the strongest, in the shares or in the efficiencies. They lie close to the laser's own line, and their areas go nearly as the inverse square of an unsure frequency. As calculated, and in percent of the strongest line above 50 cm⁻¹, those areas are 14 at 15, 5 at 30 and 2 at 45 cm⁻¹.", "By the unsettled areas, the line of largest area above 50 cm⁻¹, at 138 cm⁻¹ and of symmetry A, has an efficiency of 625422 × 10⁻⁹ per cm and steradian, and 66% of the area of all the transverse lines above 50 cm⁻¹. Together, they have 948039 × 10⁻⁹ per cm and steradian.", "In the vibration at 138 cm⁻¹, with the largest move of an atom taken as 0.1 Å, the first-order changes of length include +0.10 Å for Ge–Te (2.62 Å long), −0.05 to −0.01 Å for Ag–Te (2.75 to 2.79 Å long, and changing most at 2.75) and −0.05 Å for Hg–Te (2.82 Å long).", "With a least direct gap of only 0.10 eV in r²SCAN+rVV10, the Raman strengths are rough, and in our test a gap of 1.2 eV gave ZnO the wrong strongest line. They grow fast as a gap narrows, so any error in the gap shows in them, and a laser of 2.33 eV that is near the real gap, or above it, gives other strengths, by resonance.", "The lowest frequency is too near zero to tell whether the crystal would distort, since for such a vibration a real one under 20 cm⁻¹ can't be told from an imaginary one.", "Spin–orbit coupling, which this spectrum leaves out, closes the crystal's calculated gap, and if it closes the real one these values don't hold."]}, "run_times": {"this_property": ["r²SCAN+rVV10 finite-difference Γ-point phonons with their ground state, 2 runs (8 atoms): 2.4 min (144 k-points) and 7.0 min (600 k-points) on 16 vCPUs (AMD EPYC).", "r²SCAN DFPT permittivity and Born charges with their ground state (8 atoms, 144 k-points, 7×7×7 k-mesh for the density and further k-points of its own for the field's response): 1.8 min on 16 vCPUs (AMD EPYC).", "r²SCAN DFPT Raman tensors and χ⁽²⁾ with their ground state (8 atoms, 4×4×4 k-mesh, 8×8×8 k-mesh for the density and further k-points of its own for the field's response): 33 min on 16 vCPUs (AMD EPYC).", "Together these used 12 vCPU-hours."]}}